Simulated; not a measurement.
{"formula": "Hf2InC", "space_group": "P6_3/mmc", "property": "dilute substitutional solute", "of": {"solute": "Cu"}, "method": {"name": "r²SCAN supercell, relaxed in a fixed cell and corrected for its strain", "program": "dft", "known_error": "In pure non-magnetic metals, plain r²SCAN missed 22 measured heats of solution by 0.13 eV on average and up to 0.5, 32 changes of volume by 0.6 Å³ and up to 3.8, with transition metals' the worst, and 18 bindings with a vacancy by 0.07 eV and up to 0.2, and all three heats at saturation were 0.3 to 0.7 eV too high; no compound was checked."}, "notes": ["One atom of Cu took the place of one of In or C or Hf in a supercell of 72 atoms that repeats every 9.9 Å, and the atoms were relaxed in the fixed cell. Each of three unlike sites was calculated.", "The values leave out spin–orbit coupling."], "values": {"replaces": "In", "heat_of_solution_from_its_element_eV": 0.8, "chemical_potential_of_the_replaced_atom_for_that_heat_from_its_element_eV": -0.94, "heat_of_solution_at_saturation_eV": 1.16, "change_of_volume_Å3_per_solute_atom": -3.7}, "structure": {"cell": {"a": 3.314, "c": 14.784}, "sites": [["Hf", "4f", "1/3", "2/3", 0.5824], ["In", "2c", "1/3", "2/3", 0.25], ["C", "2a", 0, 0, 0]], "relaxed_in": "r²SCAN", "starting_structure": "a calculated one from the Materials Project"}, "ground_state": {"method": "r²SCAN", "program": "dft", "energy_above_hull_meV_per_atom": 0, "magnetic_order": "none"}, "notes_on_the_results": {"notes": ["Its heat of solution on In is 0.80 eV, counted from fcc Cu (space group Fm-3m). That is for the growth of the host that favours the solute most, with a chemical potential, counted from the element at 0 K, of −0.94 eV for In, in equilibrium with elemental Hf and solid Hf₅In₂C₃ (structure by analogy). The heat would be 2.73 eV on C and 3.02 eV on Hf, in the growth that favours each. So those differences needn't be site preferences. The Cu prefers the site of In to that of C by 2.22 eV where the host is grown poorest in In, the site of In to that of C by 1.49 eV where it is poorest in C, and the site of In to that of Hf by 1.27 eV where it is poorest in Hf. At saturation the heat on In is 1.16 eV, with chemical potentials, counted from the elements at 0 K, of −0.25 eV for Cu and −0.84 eV for In, in equilibrium with solid Hf₅In₂C₃ (structure by analogy), solid Hf₇Cu₁₀ from the Materials Project and solid Hf₂Cu from the Materials Project. That heat depends on how stable solid Hf₅In₂C₃ really is, for which only a predicted structure was used. The higher the heat at saturation, the less dissolves.", "With the Cu on In, relaxing moves the nearest atoms: 6 Hf by 0.04 Å inwards; 6 In by 0.10 Å inwards. The Cu stays on the site, and as nearest neighbours has 6 Hf at 3.09 Å and 6 In at 3.22 Å. By the cell's stress and the host's bulk modulus, each atom of Cu would shrink the crystal by 3.7 Å³, or 21% of a mean atom's volume. The Cu has next to no moment.", "On C the Cu would change the volume by +15.6 Å³, and has 6 Hf at 2.44 Å. On Hf it would change the volume by −1.9 Å³, and has 3 C at 2.21 Å.", "No site between the atoms was calculated. Each cell was relaxed again after the Cu had been pushed 0.3 Å off its place, so that no symmetry could hold it. That gained no more than 0.02 eV. A lower form may still have been missed. Zero-point motion and the entropy of vibrations are left out."]}, "run_times": {"this_property": ["Choice of a supercell: 3 s on 16 vCPUs (AMD EPYC).", "r²SCAN single point, 3 runs (8 atoms, 1,296 k-points): 21 to 22 s each on 4 vCPUs, summing to 65 s.", "r²SCAN single point, 6 runs (72 atoms): from 62 s (18 k-points, spin-polarised) to 4.0 min (144 k-points) on 16 vCPUs (AMD EPYC), summing to 13 min.", "r²SCAN relaxation in a fixed cell, 9 runs (72 atoms, 18 k-points): from 38 s (4 steps) to 3.0 min (5 steps) on 16 vCPUs (AMD EPYC), summing to 16 min.", "Together these used 7.9 vCPU-hours.", "Its runs, timed or not, include those on the perfect crystal, but not any shared ones behind its elements' energies and its competing phases."]}}